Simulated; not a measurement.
{"material": "amorphous Zn₅₇Mg₂₈W₈Ga₇ oxide", "family": "amorphous oxide semiconductors", "design": {"base": "Zn", "second": "W", "second_percent": 8, "third": "Ga", "third_percent": 7, "fourth": "Mg", "fourth_percent": 28}, "nominal_atomic_percent": {"Ga": 3.19, "Mg": 12.76, "O": 54.44, "W": 3.64, "Zn": 25.97}, "method": "One cell of this glass, which learned potentials quenched from the melt and DFT then relaxed. One cell's values scatter about the glass's. Springs kept the hot anions from pairing. So fast a quench leaves more disorder than a real glass has, and the composition may really crystallise or unmix. VASP then calculated the cells in r²SCAN+rVV10 at one k-point, without spin. A cell counts as relaxed if no force is over 0.15 eV/Å. A learned potential proposes how the ions follow a strain or a field, and directions in which it slides are pinned. That can leave one cell's modulus a fifth too high. The moduli are Voigt's averages, an upper bound. Neighbours are counted within 1.32 times the cation's usual distance to its three nearest anions, and their means are over the cations. The mean bond length averages each kind of bond's median. The formation energy is from the elements' crystals and molecules, whose runs had their own cutoff and k-meshes, with no correction. The electrons' responses are plain r²SCAN's. The spectrum is of independent electrons on a finer mesh, with the empty bands raised by HSE06's shift. Tauc's line is fitted where α is 30,000 to 200,000 per cm, and no gap is given where it ends well below the cells' lowest transitions. The index is at 633 nm, from ε∞ in a finite field, with that spectrum's dispersion.", "check_against_measurements": {"summary": "Against measurements on dense films and bulk glasses of oxides and oxynitrides, this method's mean error, and its root-mean-square error in a change, were: density 1% low and 5% (45 cases); Young's modulus 18% low and 21% (29 cases); index 1% high and 3% (34 cases); dielectric constant κ 3% low and 37% (76 cases); Tauc gap 13% low and 23% (31 cases, and 1 with no value). Over amorphous materials of all sorts, they were 1% high and 2% for 50 bond lengths, and 1% high and 13% for 53 coordination numbers. No formation energy or thermal conductivity was compared.", "properties": {"density": {"bar": "met", "least_change_taken_as_resolved": "12%"}, "Young's modulus": {"bar": "missed, with an error in a change of 21% (23% among films), against a bar of 11% and 64% for predicting no change", "least_change_taken_as_resolved": "26%"}, "refractive index": {"bar": "missed, with an error in a change of 4.1% among films, against a bar of 3.5% and 19% for predicting no change", "least_change_taken_as_resolved": "7%"}, "dielectric constant κ": {"bar": "missed, with an error in a change of 37% (45% among films), against a bar of 15% and 90% for predicting no change", "least_change_taken_as_resolved": "57%"}, "mean bond length": {"bar": "missed, with an error in a change of 2.7% among films, against a bar of 2% and 22% for predicting no change", "least_change_taken_as_resolved": "4%"}, "mean coordination number": {"bar": "missed, with an error in a change of 13% (15% among films), against a bar of 10% and 69% for predicting no change", "least_change_taken_as_resolved": "17%"}}}, "atoms_in_the_cell": {"Ga": 2, "Mg": 13, "O": 54, "W": 4, "Zn": 26}, "density_g_per_cm3": 5.177, "youngs_modulus_gpa": 98.018, "mean_coordination": 4.4, "mean_bond_length_angstrom": 1.981, "formation_energy_ev_per_atom": -2.038, "static_dielectric_constant": 12.725, "refractive_index": 1.946, "bulk_modulus_gpa": 90.507, "shear_modulus_gpa": 37.142, "electronic_dielectric_constant": 3.616, "hse06_gap_between_levels_at_gamma_ev": 3.253, "failures": [], "structure_from_the_learned_potential": {"cubic_cell_side_angstrom": 10.687, "positions_angstrom": {"Ga": [[10.386, 3.571, 4.437], [6.009, 2.347, 9.014]], "Mg": [[10.099, 2.448, 10.393], [0.091, 3.846, 7.824], [5.62, 5.741, 6.845], [4.986, 7.904, 4.185], [4.281, 4.504, 10.2], [7.776, 3.532, 6.343], [8.167, 0.283, 0.227], [2.856, 9.296, 0.113], [9.725, 9.026, 6.225], [5.639, 2.531, 1.084], [10.504, 8.458, 0.898], [0.785, 7.45, 8.47], [2.776, 1.548, 10.436]], "O": [[3.798, 3.602, 3.887], [9.732, 3.813, 6.13], [6.573, 7.256, 2.868], [1.814, 8.174, 1.264], [4.243, 1.599, 8.743], [4.439, 4.623, 8.217], [9.594, 0.375, 9.413], [5.534, 10.08, 4.164], [8.514, 9.101, 0.482], [3.912, 6.367, 3.311], [0.096, 10.071, 2.098], [4.482, 8.945, 9.855], [4.762, 1.817, 5.647], [7.347, 2.164, 4.47], [7.474, 5.069, 7.591], [0.98, 5.012, 4.295], [8.374, 9.494, 4.694], [6.208, 3.742, 10.197], [2.653, 7.008, 8.532], [2.157, 4.645, 9.534], [2.748, 0.84, 3.862], [6.032, 4.275, 5.417], [9.285, 4.35, 3.187], [0.022, 1.879, 3.933], [3.548, 9.028, 3.248], [0.691, 5.757, 7.499], [0.634, 9.15, 7.616], [7.3, 2.278, 7.751], [5.649, 7.168, 8.218], [8.556, 8.337, 7.746], [4.513, 6.087, 0.624], [6.401, 1.02, 10.389], [7.445, 6.561, 10.494], [9.651, 7.447, 2.458], [3.538, 0.154, 1.206], [1.291, 5.316, 1.468], [6.351, 10.313, 7.506], [1.075, 2.157, 0.735], [2.103, 3.66, 6.942], [3.477, 5.936, 6.217], [10.456, 7.223, 10.049], [3.776, 3.003, 0.66], [9.71, 4.189, 9.607], [1.744, 10.535, 9.618], [1.767, 0.683, 6.822], [0.696, 9.385, 4.791], [0.625, 2.103, 8.643], [9.395, 7.115, 5.471], [8.881, 1.828, 1.252], [9.82, 0.348, 6.8], [6.217, 3.817, 2.625], [3.875, 9.112, 6.342], [5.313, 1.503, 2.816], [6.293, 7.282, 5.618]], "W": [[5.407, 3.003, 4.317], [2.741, 5.21, 7.802], [4.036, 0.106, 2.973], [0.452, 0.311, 8.368]], "Zn": [[10.513, 5.766, 2.682], [2.067, 9.391, 6.166], [0.387, 5.395, 10.38], [7.84, 7.539, 1.486], [0.025, 1.282, 2.102], [5.589, 7.193, 10.141], [9.699, 9.203, 3.401], [5.337, 10.503, 9.281], [5.033, 10.605, 6.067], [8.614, 7.896, 9.604], [6.647, 8.435, 7.139], [5.516, 5.678, 2.318], [3.199, 2.046, 7.11], [8.405, 6.52, 7.021], [2.895, 5.278, 4.477], [7.784, 4.832, 9.553], [2.88, 6.611, 1.636], [8.063, 0.565, 7.531], [0.06, 5.856, 5.728], [4.037, 8.205, 8.016], [7.288, 0.287, 4.357], [8.106, 2.99, 2.62], [1.604, 9.12, 2.996], [7.793, 7.427, 4.365], [0.548, 0.706, 5.254], [2.142, 3.646, 1.353]]}}, "structure_relaxed_by_dft": {"cubic_cell_side_angstrom": 10.639, "positions_angstrom": {"Ga": [[10.323, 3.541, 4.415], [5.97, 2.352, 8.961]], "Mg": [[10.054, 2.406, 10.335], [0.076, 3.823, 7.788], [5.603, 5.709, 6.825], [4.965, 7.876, 4.202], [4.25, 4.459, 10.157], [7.722, 3.511, 6.289], [8.125, 0.288, 0.225], [2.816, 9.255, 0.09], [9.707, 9.016, 6.178], [5.617, 2.502, 1.074], [10.445, 8.43, 0.886], [0.777, 7.415, 8.462], [2.712, 1.559, 10.36]], "O": [[3.745, 3.596, 3.815], [9.673, 3.82, 6.108], [6.536, 7.242, 2.861], [1.796, 8.112, 1.236], [4.203, 1.591, 8.714], [4.422, 4.564, 8.164], [9.567, 0.444, 9.409], [5.508, 10.036, 4.13], [8.47, 9.066, 0.483], [3.897, 6.372, 3.302], [0.119, 10.024, 2.075], [4.458, 8.888, 9.829], [4.712, 1.816, 5.613], [7.293, 2.197, 4.465], [7.443, 5.038, 7.55], [0.978, 4.974, 4.276], [8.331, 9.476, 4.686], [6.178, 3.734, 10.165], [2.646, 6.968, 8.529], [2.164, 4.591, 9.487], [2.689, 0.879, 3.839], [5.957, 4.284, 5.391], [9.227, 4.37, 3.182], [10.591, 1.834, 3.924], [3.504, 9.002, 3.293], [0.692, 5.728, 7.487], [0.635, 9.087, 7.572], [7.267, 2.265, 7.703], [5.649, 7.125, 8.193], [8.523, 8.323, 7.705], [4.49, 6.035, 0.621], [6.363, 1.02, 10.351], [7.42, 6.521, 10.464], [9.615, 7.445, 2.469], [3.517, 0.133, 1.2], [1.291, 5.271, 1.481], [6.296, 10.274, 7.487], [1.063, 2.166, 0.752], [2.075, 3.655, 6.867], [3.471, 5.947, 6.201], [10.391, 7.168, 10.026], [3.762, 2.959, 0.662], [9.674, 4.148, 9.554], [1.718, 10.463, 9.565], [1.796, 0.661, 6.765], [0.73, 9.315, 4.755], [0.704, 2.116, 8.602], [9.377, 7.107, 5.445], [8.814, 1.828, 1.25], [9.781, 0.339, 6.812], [6.178, 3.805, 2.601], [3.887, 9.023, 6.285], [5.281, 1.493, 2.809], [6.29, 7.237, 5.6]], "W": [[5.36, 3.004, 4.282], [2.724, 5.183, 7.763], [3.996, 0.107, 2.966], [0.439, 0.338, 8.292]], "Zn": [[10.483, 5.772, 2.69], [2.063, 9.251, 6.185], [0.392, 5.34, 10.36], [7.816, 7.499, 1.49], [10.636, 1.278, 2.08], [5.566, 7.149, 10.105], [9.639, 9.233, 3.38], [5.284, 10.461, 9.258], [4.994, 10.57, 6.043], [8.556, 7.859, 9.55], [6.618, 8.412, 7.107], [5.495, 5.662, 2.308], [3.19, 2.052, 7.071], [8.367, 6.497, 6.978], [2.881, 5.277, 4.461], [7.756, 4.803, 9.512], [2.869, 6.561, 1.609], [8.018, 0.544, 7.501], [0.05, 5.808, 5.714], [4.035, 8.156, 7.988], [7.25, 0.318, 4.327], [8.058, 3.023, 2.577], [1.578, 8.972, 2.98], [7.781, 7.387, 4.334], [0.904, 0.707, 5.034], [2.165, 3.6, 1.45]]}}, "run_times": ["melt and quench on the learned potential PET-MAD-S 1.6 (with VASP's single points, to correct its pressure), 6 runs (99 to 102 atoms): 1,449 to 3,388 s each on 16 vCPUs (AMD EPYC, Intel Xeon).", "r²SCAN+rVV10 relaxation in VASP, 6 runs (99 to 102 atoms): 469 to 1,205 s each on 16 vCPUs (AMD EPYC, Intel Xeon).", "r²SCAN response to a field in VASP, 4 runs (99 to 102 atoms): 1,903 to 2,689 s each on 16 vCPUs (AMD EPYC).", "r²SCAN+rVV10 force constants in VASP, 4 runs (99 to 102 atoms): 971 to 1,442 s each on 16 vCPUs (AMD EPYC).", "r²SCAN+rVV10 elastic constants in VASP, 6 runs (99 to 102 atoms): 1,736 to 2,709 s each on 16 vCPUs (AMD EPYC, Intel Xeon).", "HSE06 levels in VASP, 4 runs (99 to 102 atoms): 224 to 425 s each on 16 vCPUs (AMD EPYC).", "r²SCAN optical spectrum in VASP, 4 runs (99 to 102 atoms): 1,282 to 1,826 s each on 16 vCPUs (AMD EPYC, Intel Xeon)."]}